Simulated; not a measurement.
{"formula": "Cs2HgTl2Te2", "space_group": "C2/m", "property": "band gap", "method": {"name": "HSE06, without phonons or spin–orbit coupling, but for the values that name the coupling", "program": "dft", "known_error": "In our tests on 27 semiconductors to which it gave under 1 eV, HSE06 missed the measured gap by 0.2 eV on average."}, "notes": ["HSE06's band edges were sought on its k-mesh, at points where the ground state's bands lie at or near their edges, and where its own levels pointed to a narrower gap. So a place that symmetry doesn't fix is usually taken from those bands, and is only rough.", "The change that spin–orbit coupling makes to the gap is from HSE06 made self-consistent with it.", "In our tests on 16 gaps under 4 eV, HSE06 with the coupling was 0.2 eV narrower than measured on average, and it can be 1 eV narrower in an ionic crystal.", "Coordinates of k are in the reciprocal axes of the conventional cell."], "structure": {"cell": {"a": 16.149, "b": 4.673, "c": 8.637, "beta": 115.36}, "sites": [["Cs", "4i", 0.4185, 0, 0.6276], ["Hg", "2a", 0, 0, 0], ["Tl", "4i", 0.2196, 0, 0.1628], ["Te", "4i", 0.136, 0, 0.7602]], "relaxed_in": "r²SCAN+rVV10", "starting_structure": "a calculated one from the Alexandria database"}, "values": {"band_gap_eV": 0.95, "gap_type": "indirect", "valence_top_at": "near k = (0, 0.11, 0.44)", "conduction_bottom_at": "zone-boundary point k = (0.5, 0.5, −0.5)", "least_direct_gap_eV": 1.46, "least_direct_gap_at": "near k = (0.04, 0, 0.25)", "band_gap_with_spin_orbit_eV": 0.89, "least_direct_gap_with_spin_orbit_eV": 1.31}, "ground_state": {"method": "r²SCAN+rVV10", "program": "dft", "energy_above_hull_meV_per_atom": 100, "band_gap_eV": 0.7, "band_gap_with_spin_orbit_eV": 0.64, "magnetic_order": "none"}, "run_times": {"this_property": ["HSE06 single point with band energies, 2 runs (7 atoms): 15 s (16 k-points, bands at 2 k-points) and 33 s (72 k-points, bands at 9 k-points) on 16 vCPUs (Intel Xeon).", "HSE06+SOC single point with band energies (7 atoms, 16 k-points, bands at 2 k-points): 29 s on 16 vCPUs (AMD EPYC).", "Together these used 21 vCPU-minutes."]}}